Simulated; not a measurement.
{"film": "amorphous Ga–Zn oxide (Ga:Zn = 2:1)", "defect": "one added H", "method": "Plane-wave PAW DFT in VASP 6.6.1, with the potentials In_d, Ga_d_GW, Zn, O and H, at 450 eV, in a periodic amorphous cell of about 72 metal atoms, made self-consistent at the one k-point (¼, ¼, ¼). Each run begins with a rough one in PBEsol, which in a charged cell gives a BRMIX warning, as it starts from neutral atoms. Every run is a single point at a structure that r²SCAN relaxed in our DFT code, in a cell that a learned potential had quenched. A defect's structure is a minimum from a search about one site. It needn't be the lowest there, nor its charge the stable one. The cell has one defect for about 100 O, and a uniform background cancels any charge. Its O are matched to the perfect film's by the least movement, which also names any vacant site, and a distance from the defect is from the nearest of that site and its H. r²SCAN and LAK are meta-GGAs, and HSE06 is a screened hybrid. A shift is a core electron's binding energy, as XPS sees it, less its element's mean in the perfect cell. An initial-state shift has no hole, and is that of the depth of r²SCAN's 1s level, for the metals too. A shift with the hole comes from the cost in total energy of taking an electron from one atom's O 1s, In 3d, Ga 2p or Zn 2p shell and out of the cell, while the valence electrons relax, without spin, and the atoms and the other core electrons are held. That cost less the 1s level's depth is set against its mean over eight O, or two atoms of that metal, drawn at random from the perfect cell, and the difference is added to the initial-state shift. A defect's cell is aligned with the perfect one on the levels of the half of the atoms that lie furthest from the defect. The atoms described are any hydroxyl's O, the nearest metal to any H on metal and, where electrons are trapped, the nearby metal or pair of metals whose spheres gain most s electrons in r²SCAN. Beside an H, those must also match the metals that hold the electrons in our DFT code. If that leaves no O or no metal, the most changed one is added, which is that within 4 Å whose 1s level the defect moves most, up or down. In, Ga and Zn count as bonded to O within 2.65, 2.35 and 2.5 Å, and to H within 2.45, 2.2 and 2.25, and H to O within 1.3.", "film's_making": "The film is modelled by 8 cubic, periodic and stoichiometric cells of 168 atoms, with no surface and no hydrogen of their own. A learned potential cooled each from a melt, at 10 K/ps from 1,900 to 700 K, at no pressure. r²SCAN relaxed the cells to zero pressure, though a cube keeps a shear stress of about 1 GPa, and aged them: it put a vacancy (neutral, and +2) or a proton at each O, or a hydride beside each metal atom, relaxed, undid that and relaxed again, and kept any form that was over 0.04 eV lower with no O–O or metal–metal bond. A wider search can still find lower ones. A sputtered or ALD film isn't made so, and its structure may differ.", "known_errors": "An initial-state shift can have the wrong sign beside a defect: in our first 450 or so defects, r²SCAN's hole added 0.4 to 1.0 eV at a hydroxyl, and took 0.3 to 1.0 eV from a metal with trapped electrons, 0.2 ± 0.1 from a hydride's metal and 0.1 ± 0.2 from an O beside a vacancy. Beside a charged defect that was alone, with no free carriers, the shifts would be roughly 0.2 eV higher for each positive charge and lower for each negative one, which can be 100% of them, and that isn't added. The few drawn atoms leave the zero of the shifts with a hole unsure by about 0.04 eV, or 8% of a shift of 0.5 eV. In five defects' cells, a cutoff of 600 eV or four k-points moved r²SCAN's shifts by at most 0.01 eV, or 2% of their mean size. Between gases, such shifts were within about 5% of those of PySCF with all electrons, though each metal had only two or three gases. No larger cell was tried, and no second code has repeated a film.", "lab_check": "Against hydroxyls' measured O 1s shifts in eight crystalline hydroxides and oxyhydroxides, r²SCAN's were 14% (0.16 eV) off on average, mostly too small, which passes our bar of 25%. LAK's and HSE06's were 12% off. In amorphous InGaZnO₄, ZnGa₂O₄ and ZnAl₂O₄, seven separations of O 1s from a metal's line, less the same in that metal's own oxide, were 92% (0.23 eV) off in r²SCAN, which misses that bar, though the sources themselves scatter by 0.1 to 0.3 eV. The shifts of metal–metal bonds in GaSe and InSe had the right sign and were 33% too small, but are too few for a test. No shift at a vacancy or a hydride was checked.", "series": "XPS shifts: added H atoms in amorphous Ga–Zn oxide (Ga:Zn = 2:1)", "cell": {"name": "cell 2, site 87", "atoms_with_no_defect": "Ga48 Zn24 O96", "side_Å": 12.77, "film's_density_g/cm³": 5.08}, "charge": "−1", "hydrogen_is": "a hydroxyl", "atoms_within_4_Å_of_the_defect_or_described_below,_by_their_numbers_in_this_cell,_xyz_in_Å": "H 168: 0.00 0.00 0.00; O 94: 0.00 0.26 -0.95; O 101: 0.07 -0.43 1.83; Zn 55: -1.71 0.49 -1.83; Zn 58: 1.01 -1.05 -2.13; Zn 53: -0.03 1.35 2.22; Zn 59: 1.38 1.78 -1.42; Zn 48: -1.40 -1.58 1.73; O 87: 1.66 2.30 0.54; O 107: -2.60 1.50 -0.39; O 85: -0.31 -2.94 0.79; O 90: 2.19 -1.99 -0.83; Ga 7: 1.54 -2.78 0.70; O 129: 2.33 0.40 -2.38; O 92: -3.11 -0.90 -1.30; O 135: -3.16 -0.74 1.66; Zn 63: 1.48 -0.65 3.28; Ga 22: -3.68 0.12 0.12; O 93: -0.92 3.03 1.94; Ga 46: -2.20 2.99 0.54; O 82: 1.90 1.31 3.09; O 91: 0.20 2.65 -2.83; O 140: 2.25 -2.20 2.28; O 148: -0.77 3.86 -0.35; Ga 19: -0.48 -2.41 -3.47", "about_this_form": ["A wider search in r²SCAN has since found a lower form at this site and charge.", "Its H is bonded as at charge +1, and metals nearby trap the two further electrons. Except in Ga-rich films with no In, such forms nearly always lie over their site's form at +1 in HSE06, even with the Fermi level at the conduction edge.", "The film doesn't go back once this defect is undone, so its changes include a lasting rearrangement."], "atoms": [{"line": "O 1s of atom 94", "is": "a hydroxyl's O", "neighbours_(and_how_many_O_each_metal_has)": "Zn at 1.94 Å (4 O), Zn at 2.03 Å (3 O), Zn at 2.10 Å (4 O); H at 0.984 Å", "from_the_defect_Å": 0.98, "in_the_perfect_film": "Ga at 1.83 Å (4 O), Zn at 1.84 Å (3 O), Zn at 1.93 Å (4 O)", "moved_from_there_Å": 1.98, "initial-state_shift_in_r²SCAN_eV": 0.11, "of_which_the_change_from_the_perfect_film_eV": 0.03, "shift_with_the_hole_eV": {"r²SCAN": 0.54, "LAK": 0.61, "HSE06": 0.51}}, {"line": "Ga 2p of atom 19", "is": "a metal with a share of the trapped electrons", "neighbours": "O at 1.94, 1.95 and 2.05 Å; nearest metal Zn at 2.42 Å", "from_the_defect_Å": 4.25, "in_the_perfect_film": "O at 1.83, 1.84, 1.89 and 1.90 Å; nearest metal Ga at 3.10 Å", "moved_from_there_Å": 0.35, "s_electrons_gained_in_r²SCAN": 0.16, "initial-state_shift_in_r²SCAN_eV": -0.14, "of_which_the_change_from_the_perfect_film_eV": -0.18, "shift_with_the_hole_eV": {"r²SCAN": -0.52, "LAK": -0.51, "HSE06": -0.56}}], "other_atoms_within_4_Å": {"columns": "the atom (and its neighbours), its distance from the defect in Å, its initial-state shift in r²SCAN, and the change in that from the perfect film, in eV", "rows": ["O 101 (Zn3) 1.88 -0.91 0.33", "Zn 55 (4 O) 2.55 -0.15 0.10", "Zn 58 (3 O) 2.58 0.22 -0.35", "Zn 53 (4 O) 2.60 0.16 0.18", "Zn 59 (4 O) 2.66 -0.20 -0.13", "Zn 48 (4 O) 2.73 -0.20 0.22", "O 87 (Ga2Zn, was GaZn2) 2.89 -0.36 0.14", "O 107 (Ga2Zn) 3.03 -0.52 -0.36", "O 85 (Ga2Zn) 3.06 -0.48 0.00", "O 90 (Ga2Zn) 3.07 -0.20 -0.44", "Ga 7 (4 O) 3.25 -0.36 -0.05", "O 129 (GaZn2) 3.36 -1.06 -0.63", "O 92 (Ga2Zn) 3.49 -0.32 0.10", "O 135 (Ga2Zn) 3.65 0.28 0.09", "Zn 63 (5 O) 3.66 -0.33 0.10", "Ga 22 (4 O) 3.68 -0.25 0.00", "O 93 (Ga3Zn) 3.72 0.01 0.50", "Ga 46 (5 O) 3.75 -0.41 0.02", "O 82 (GaZn3) 3.85 -0.44 -0.16", "O 91 (GaZn2) 3.88 -0.46 -0.25", "O 140 (Ga2Zn) 3.89 -0.46 0.09", "O 148 (Ga3) 3.95 -0.49 0.14"]}, "initial-state_shifts_in_r²SCAN_of_the_cell's_95_O_other_than_a_hydroxyl's": {"mean_change_from_the_perfect_film_of_the_13_within_4_Å_eV": -0.04, "greatest_eV": {"here": 0.83, "at_the_same_sites_in_the_perfect_film": 0.93}, "number_over_+0.8_eV": {"here": 1, "at_the_same_sites_in_the_perfect_film": 3}}, "rough_addition_to_the_shifts_beside_the_defect_if_it_were_alone,_with_no_background_or_free_carriers,_as_a_point_charge_in_the_film's_calculated_static_permittivity_eV": -0.26, "mean_seconds_for_one_hole_on_16_vCPUs,_with_the_last_two_starting_from_r²SCAN's_orbitals": {"the start in PBEsol": 280, "r²SCAN": 389, "LAK": 411, "HSE06": 3132}, "run_times": ["r²SCAN ground state, with core levels and field gradients, in VASP, 2 runs (168 to 169 atoms): 451 to 577 s each on 16 vCPUs (Intel Xeon).", "single points with a core hole in r²SCAN, then LAK, then HSE06, in VASP, 2 runs (169 atoms): 3,907 to 4,519 s each on 16 vCPUs (AMD EPYC, Intel Xeon).", "LAK ground state, with core levels and field gradients, in VASP (169 atoms): 607 s on 16 vCPUs (Intel Xeon).", "HSE06 ground state, with core levels and field gradients, in VASP (169 atoms): 3,720 s on 16 vCPUs (Intel Xeon)."]}